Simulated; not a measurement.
{"formula": "Rb2SbBr5", "space_group": "I4mm", "property": "relaxed structure and formation energy", "method": {"name": "r²SCAN+rVV10", "program": "dft"}, "notes": ["A learned potential took the relaxation's first steps, and DFT finished it. No distortion of lower symmetry was looked for, except any that an order of spins or orbitals brings, so the crystal may be unstable against one.", "The values with spin–orbit coupling rest on a further run, with no atom moved. All the others leave it out.", "The hull is built from a list of measured and predicted phases of these elements, in the same method. Most of those were relaxed by a learned potential and then loosely by DFT, which in a few left the potential's cell as it was.", "A label such as Br1 counts that element's sites, in the structure's order.", "The formation energy is relative to bcc Rb, rhombohedral Sb and solid Br₂.", "Our list of phases has no other structure of this formula, so none was compared.", "The gap of a halide in r²SCAN+rVV10 is typically 25 to 35% too narrow, by our tests."], "values": {"formation_energy_eV_per_atom": -1.352, "energy_above_hull_meV_per_atom": 27, "cohesive_energy_eV_per_atom": 2.83, "band_gap_eV": 2.83, "gap_is_direct": false, "least_direct_gap_eV": 3.14, "density_g_per_cm3": 3.96, "volume_Å3_per_atom": 36.31, "magnetic_order": "none", "formation_energy_with_spin_orbit_eV_per_atom": -1.346, "band_gap_with_spin_orbit_eV": 2.76, "least_direct_gap_with_spin_orbit_eV": 3.07, "dimensions_of_bonding": 3, "is_polar": true, "nearest_neighbours_Å": {"Sb–Br": 2.51, "Rb–Br": 3.62}, "neighbours": {"Rb": "10 Br (4 at 3.62, 4 at 3.64 and 2 at 3.96 Å)", "Sb": "5 Br (1 at 2.51 and 4 at 2.78 Å) [SbBr₅ square pyramid]", "Br1": "1 Sb at 2.51 Å and 4 Rb at 3.96 Å", "Br2": "1 Sb at 2.78 Å and 4 Rb (2 at 3.62 and 2 at 3.64 Å)"}, "lowest_mixture_of_other_formulas": [{"formula": "Rb3Sb2Br9", "space_group": "P2_1/c", "share_of_atoms": 0.583, "formation_energy_eV_per_atom": -1.288, "structure_is_from": "the Materials Project"}, {"formula": "Rb3SbBr6", "space_group": "Pnma", "share_of_atoms": 0.417, "formation_energy_eV_per_atom": -1.505, "structure_is_by_analogy": true}], "energy_above_that_mixture_meV_per_atom": 27}, "structure": {"cell": {"a": 7.918, "c": 9.266}, "sites": [["Rb", "4b", 0, 0.5, 0], ["Sb", "2a", 0, 0, 0.2363], ["Br", "2a", 0, 0, 0.5075], ["Br", "8c", 0.2484, 0.2484, 0.2516]], "relaxed_in": "r²SCAN+rVV10", "before_relaxation": {"source": "a calculated one from the Alexandria database", "space_group": "I4mm", "cell": {"a": 8.223, "c": 9.632}, "sites": [["Rb", "4b", 0, 0.5, 0], ["Sb", "2a", 0, 0, 0.2482], ["Br", "2a", 0, 0, 0.5127], ["Br", "8c", 0.242, 0.242, 0.2506]]}}, "notes_on_the_results": {"notes": ["The relaxed crystal is itself among the listed phases, one from Alexandria.", "No moments survive from a start with parallel spins.", "The band gap is indirect, from the zone-boundary point k = (0.5, 0.5, 0.5) to Γ. The least direct gap lies at the zone-boundary point k = (0.5, 0, 0.5). Here k is in the reciprocal axes of the conventional cell."], "on_the_method": {"known_error": "On compounds with a large volume per atom in our tests, it missed measured formation enthalpies by 0.06 eV per atom and volumes by 1.7% on average. Its competing phases and elements may have used any of our builds. Put on one zero, their energies agreed within 0.13 meV per atom in nine of ten, but about one magnetic run in fifty ended in another state."}}, "run_times": {"relaxation_and_ground_state": ["The learned potential PET-MAD, first guess at the structure, which DFT may not use (8 atoms): 13 s on 4 vCPUs (Intel Xeon).", "r²SCAN+rVV10 single point, 2 runs (8 atoms, 3×3×3 k-mesh): 6 s (spin-polarised) and 8 s on 4 vCPUs (Intel Xeon).", "r²SCAN+rVV10 relaxation, 2 runs (8 atoms): 12 s (3×3×3 k-mesh, 8 steps) and 16 s (5×5×5 k-mesh, 5 steps) on 4 vCPUs (AMD EPYC 9R45).", "r²SCAN+rVV10 single point with band energies, 3 runs (8 atoms, 32 k-points): from 12 s (bands at 38 k-points) to 14 s (bands at 30 k-points) on 4 vCPUs (Intel Xeon), summing to 39 s.", "r²SCAN+rVV10+SOC single point with band energies (8 atoms, 3×3×3 k-mesh, bands at 10 k-points): 20 s on 4 vCPUs (Intel Xeon 6975P-C).", "Together these used 7.6 vCPU-minutes."]}}